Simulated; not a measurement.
{"formula": "NaBe4SbO7", "space_group": "P6_3mc", "property": "spontaneous polarisation and its reversal", "method": {"name": "r²SCAN, by the Berry phase along a path from a relaxed non-polar structure, at 0 K", "program": "The DFT code, with our own scripts for that structure, the path, the branch and the barrier", "known_error": "No measurement tests this route's polarisation, but those of 22 ferroelectric phases were typically 28% from the measured ones in our tests."}, "notes": ["The polarisation by this route is the change from the reference, a non-polar structure halfway to the reversed crystal, on the one branch that the Berry phase follows over 7 points of a path from there to the crystal, which are interpolated and not relaxed. It is the charge that this route carries, and one that moves other atoms, or turns whole molecules, can give another size or the opposite sign.", "The reference was relaxed with its symmetry held, and is given with its own axes, origin and order of sites.", "The shifts of the crystal's sites run from the reference to the crystal, and are measured from the mean of the O atoms.", "The reference is the top of the path. Another route could be easier.", "The ideal field comes from the path's steepest slope of the energy against the polarisation, with the whole crystal turning over at once. Real crystals switch at far lower fields, by moving the walls between domains, if they don't break down first.", "The values leave out spin–orbit coupling.", "The remaining notes are on the crystal's structure and ground state.", "The gap in r²SCAN is typically 20 to 30% too narrow, by our tests."], "caution": "Some of these results are doubtful; see the notes after them.", "structure": {"cell": {"a": 5.434, "c": 8.86}, "sites": [["Na", "2b", "1/3", "2/3", 0], ["Be", "2a", 0, 0, 0.0646], ["Be", "6c", 0.1657, 0.8343, 0.3125], ["Sb", "2b", "1/3", "2/3", 0.6254], ["O", "2a", 0, 0, 0.2504], ["O", "6c", 0.1614, 0.8386, 0.4972], ["O", "6c", 0.4954, 0.5046, 0.2544]], "relaxed_in": "r²SCAN", "starting_structure": "a measured one from the Crystallography Open Database"}, "values": {"spontaneous_polarisation_μC_per_cm2": null, "switching_barrier_upper_bound_meV_per_atom": 814, "polar_well_depth_upper_bound_meV_per_atom": null, "ideal_switching_field_upper_bound_MV_per_cm": 192, "polarisation_by_this_route_μC_per_cm2": 141, "its_components_along_the_axes_μC_per_cm2": {"c": 141}, "quanta_between_branches_μC_per_cm2": {"c": 62.7}, "shifts_along_the_polarisation_Å": {"Na": -0.01, "Be1": 0.57, "Be2": 0.55, "Sb": 1.1, "O1": 0.0, "O2": -0.03, "O3": 0.03}, "reference_band_gap_eV": 0.73, "reference_energy_above_the_crystal_meV_per_atom": 814, "reference_structure": {"space_group": "P6_322", "cell": {"a": 6.001, "c": 7.748}, "sites": [["Na", "2c", "1/3", "2/3", 0.25], ["Be", "2b", 0, 0, 0.25], ["Be", "6g", 0.739, 0, 0], ["Sb", "2d", "1/3", "2/3", 0.75], ["O", "2a", 0, 0, 0], ["O", "6g", 0.4952, 0, 0], ["O", "6h", 0.8491, 0.6982, 0.25]]}}, "ground_state": {"method": "r²SCAN", "program": "dft", "energy_above_hull_meV_per_atom": 0, "magnetic_order": "none"}, "notes_on_the_results": {"notes": ["The polarisation is given as this route's and not as the crystal's, since a path with a barrier of over 300 meV per atom doesn't show that a field could reverse the crystal.", "The path has a gap at every point that was calculated.", "The reference lies so high that it says little of how firmly the crystal is polar, and no depth is given for the polar well.", "The search went on to far references, which take a large shear, or a shift of over 1.2 Å for some atom or 0.56 Å as a root mean square, but any that DFT was given couldn't be relaxed, or changed too far as it relaxed."]}, "run_times": {"this_property": ["r²SCAN relaxation, 4 runs (26 atoms): from 7 s (42 k-points, 2 steps) to 25 s (48 k-points, 22 steps) on 16 vCPUs (AMD EPYC), summing to 55 s.", "r²SCAN single point (26 atoms, 180 k-points): 27 s on 4 vCPUs (AMD EPYC).", "r²SCAN single point (26 atoms, 180 k-points): 11 s on 16 vCPUs (AMD EPYC).", "r²SCAN single point with band energies (26 atoms, 100 k-points, bands at 68 k-points): 15 s on 16 vCPUs (AMD EPYC).", "r²SCAN single point with band energies (26 atoms, 100 k-points, bands at 3 k-points): 15 s on 4 vCPUs (AMD EPYC).", "r²SCAN single point with Berry-phase polarisation, 2 runs (26 atoms, 245 k-points): 57 to 72 s each on 4 vCPUs (AMD EPYC).", "r²SCAN single point with Berry-phase polarisation, 5 runs (26 atoms, 245 k-points): 31 to 47 s each on 16 vCPUs (AMD EPYC), summing to 3.0 min.", "Together these used 81 vCPU-minutes."]}}